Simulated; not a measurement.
{"formula": "Ti3W(PO4)6", "space_group": "R3", "property": "a calculation that gave no result", "of": {"calculation": "the study of a defect", "settings": {"put": "Yb", "on": "Ti", "light": true}}, "method": {"name": "the study of a defect, for the crystal as relaxed in r²SCAN", "program": "VASP 6.6.1"}, "notes": ["The remaining notes are on the crystal's structure and ground state.", "The gap in r²SCAN is typically 20 to 30% too narrow, by our tests."], "structure": {"cell": {"a": 8.517, "c": 21.923}, "sites": [["Ti", "3a", 0, 0, 0], ["Ti", "3a", 0, 0, 0.2187], ["Ti", "3a", 0, 0, 0.5019], ["W", "3a", 0, 0, 0.7184], ["P", "9b", 0.0005, 0.7229, 0.1106], ["P", "9b", 0.0009, 0.2849, 0.6078], ["O", "9b", 0.0159, 0.8235, 0.0522], ["O", "9b", 0.0147, 0.8263, 0.7671], ["O", "9b", 0.0477, 0.2029, 0.5546], ["O", "9b", 0.0569, 0.2095, 0.267], ["O", "9b", 0.1528, 0.4776, 0.6178], ["O", "9b", 0.1607, 0.478, 0.3336], ["O", "9b", 0.1711, 0.7119, 0.1207], ["O", "9b", 0.1809, 0.7215, 0.8319]], "relaxed_in": "r²SCAN", "starting_structure": "a calculated one from the Materials Project"}, "ground_state": {"method": "r²SCAN", "program": "our DFT code", "energy_above_hull_meV_per_atom": 2, "magnetic_order": "none"}, "notes_on_the_results": {"notes": ["Its levels aren't settled, since at a charge of 0 and −2 a run didn't finish or didn't settle."]}, "run_times": {"this_calculation": ["Our DFT code, r²SCAN single point (34 atoms, 3×3×3 k-mesh): 19 s on 4 vCPUs (AMD EPYC).", "Our DFT code, HSE06 single point with band energies (34 atoms, 3×3×3 k-mesh, bands at 3 k-points): 3.2 min on 16 vCPUs (AMD EPYC).", "Our DFT code, r²SCAN single point with band energies (34 atoms, 50 k-points, bands at 4 k-points): 11 s on 16 vCPUs (AMD EPYC).", "Our DFT code, r²SCAN DFPT Γ-point phonons, permittivity and Born charges with their ground state (34 atoms, 50 k-points, further k-points of its own for the field's response): 2.6 min on 16 vCPUs (AMD EPYC)."]}}